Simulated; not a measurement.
{"formula": "Y2Ir3PdSi4", "space_group": "P-4m2", "property": "Bader charges", "method": {"name": "r²SCAN, with Bader's analysis of the density", "program": "our DFT code", "known_error": "In our tests on over 100 crystals, our DFT code's and VASP's mean charges of an element differed by 0.01 e in the median, and by about 0.3 e at most, in perchlorates, where our DFT code's match a calculation with all the electrons."}, "notes": ["Sites are numbered by element in the order of the structure's list, and are given only where an element's atoms differ by 0.05 e or more.", "A Bader charge is not an oxidation state: in a salt it's usually smaller, and in an alloy it also counts how the atoms share the space.", "Our own script averages the atoms' charges, and gives any maximum of the density on a bond between two like atoms of a non-metal or metalloid to those atoms.", "Electrons between the atoms, as in an electride, count as an atom's unless the density has a maximum there.", "The values leave out spin–orbit coupling."], "structure": {"cell": {"a": 4.104, "c": 9.918}, "sites": [["Y", "2g", 0, 0.5, 0.258], ["Ir", "1a", 0, 0, 0], ["Ir", "2g", 0, 0.5, 0.6275], ["Pd", "1b", 0.5, 0.5, 0], ["Si", "1c", 0.5, 0.5, 0.5], ["Si", "1d", 0, 0, 0.5], ["Si", "2g", 0, 0.5, 0.8643]], "relaxed_in": "r²SCAN", "starting_structure": "a calculated one from the Alexandria database"}, "values": {"mean_charges_e": {"Y": 1.81, "Ir": -2.23, "Pd": -0.73, "Si": 0.95}, "charges_of_unlike_sites_e": {"Ir1": -1.52, "Ir2": -2.59, "Si1": 1.15, "Si2": 1.13, "Si3": 0.76}, "mean_basin_volumes_Å3": {"Y": 14.5, "Ir": 24.8, "Pd": 18.3, "Si": 11.4}}, "ground_state": {"method": "r²SCAN", "program": "our DFT code", "energy_above_hull_meV_per_atom": 43, "magnetic_order": "none"}, "run_times": {"this_property": ["Our DFT code, r²SCAN single point with Bader charges (10 atoms, 576 k-points): 39 s on 4 vCPUs (AMD EPYC)."]}}